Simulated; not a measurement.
{"formula": "CaCuZn3", "space_group": "Cmcm", "property": "Bader charges", "method": {"name": "r²SCAN, with Bader's analysis of the density", "program": "our DFT code", "known_error": "In our tests on over 100 crystals, our DFT code's and VASP's mean charges of an element differed by 0.01 e in the median, and by about 0.3 e at most, in perchlorates, where our DFT code's match a calculation with all the electrons."}, "notes": ["Sites are numbered by element in the order of the structure's list, and are given only where an element's atoms differ by 0.05 e or more.", "A Bader charge is not an oxidation state: in a salt it's usually smaller, and in an alloy it also counts how the atoms share the space.", "Our own script averages the atoms' charges, and gives any maximum of the density on a bond between two like atoms of a non-metal or metalloid to those atoms.", "Electrons between the atoms, as in an electride, count as an atom's unless the density has a maximum there."], "structure": {"cell": {"a": 5.912, "b": 11.78, "c": 4.931}, "sites": [["Ca", "4c", 0, 0.3935, 0.25], ["Cu", "4a", 0, 0, 0], ["Zn", "4c", 0, 0.8099, 0.25], ["Zn", "8g", 0.2223, 0.1482, 0.25]], "relaxed_in": "r²SCAN", "starting_structure": "a calculated one from the Alexandria database"}, "values": {"mean_charges_e": {"Ca": 1.33, "Cu": -0.39, "Zn": -0.32}, "charges_of_unlike_sites_e": {"Zn1": -0.23, "Zn2": -0.36}, "mean_basin_volumes_Å3": {"Ca": 14.2, "Cu": 15.8, "Zn": 18.6}}, "ground_state": {"method": "r²SCAN", "program": "our DFT code", "energy_above_hull_meV_per_atom": 56, "magnetic_order": "none"}, "run_times": {"this_property": ["Our DFT code, r²SCAN single point with Bader charges (10 atoms, 504 k-points): 54 s on 4 vCPUs (Intel Xeon)."]}}